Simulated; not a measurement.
{"formula": "MgZr(SO4)3", "space_group": "R3c", "property": "dielectric response", "method": {"name": "r²SCAN perturbation theory, at 0 K", "program": "dft", "known_error": "In our tests against measurements, in r²SCAN, electronic permittivities under 5, in transition metals' compounds, were typically 10% off (4 crystals), and static ones under 20 were 4% off (85, mostly measured at room temperature)."}, "notes": ["The indices and the reflectance, at normal incidence, hold well below the gap and above the vibrations, and the polarisability is by Clausius and Mossotti's relation. A single permittivity is a mean over directions, and the single index and the reflectance follow from the mean electronic permittivity. The principal indices are listed lowest first, and the birefringence is their spread.", "Tensors have x along a and y in the plane of a and b, and a Born tensor is that of the atom at its site's listed position, with a row for each direction of the field. An element's sites are numbered in the structure's order.", "The listed frequencies are harmonic, at Γ and transverse, with each degenerate set given once, and a negative one is imaginary. Stability away from Γ wasn't calculated.", "The static permittivity is for a cell that keeps its shape, so it leaves out any part from a piezoelectric strain.", "The remaining notes are on the crystal's structure and ground state.", "The gap in r²SCAN is typically 20 to 30% too narrow, by our tests."], "caution": "Some of these results are doubtful; see the notes after them.", "structure": {"cell": {"a": 8.748, "c": 22.494}, "sites": [["Mg", "6a", 0, 0, -0.001], ["Zr", "6a", 0, 0, 0.2116], ["S", "18b", 0.0112, 0.2922, 0.1026], ["O", "18b", 0.0264, 0.2077, 0.7625], ["O", "18b", 0.0325, 0.2071, 0.0507], ["O", "18b", 0.1548, 0.4639, 0.8232], ["O", "18b", 0.1613, 0.4651, 0.1124]], "relaxed_in": "r²SCAN", "starting_structure": "a calculated one from the Materials Project"}, "values": {"static_permittivity": 7.29, "electronic_permittivity": 2.54, "ionic_permittivity": 4.75, "refractive_index": 1.6, "principal_refractive_indices": [1.581, 1.602, 1.602], "birefringence": 0.02, "reflectance_below_the_gap": 0.053, "electronic_polarisability_Å3_per_formula_unit": 20.2, "static_permittivity_tensor": [[7.39, 0, 0], [0, 7.39, 0], [0, 0, 7.11]], "electronic_permittivity_tensor": [[2.57, 0, 0], [0, 2.57, 0], [0, 0, 2.5]], "born_charges_e": [{"site": "Mg", "mean": 2.47, "tensor": [[2.51, -0.19, 0], [0.19, 2.51, 0], [0, 0, 2.39]]}, {"site": "Zr", "mean": 5.81, "tensor": [[5.86, -0.1, 0], [0.1, 5.86, 0], [0, 0, 5.72]]}, {"site": "S", "mean": 4.12, "tensor": [[4.49, -0.52, 0.7], [-0.38, 3.92, -0.55], [1.21, -0.22, 3.94]]}, {"site": "O1", "mean": -2.08, "tensor": [[-1.28, 0.93, 0.36], [1.13, -3.5, -1.08], [0.63, -1.41, -1.46]]}, {"site": "O2", "mean": -1.38, "tensor": [[-1.23, 0.42, 0.36], [0.27, -1.25, -0.38], [0.19, -0.46, -1.64]]}, {"site": "O3", "mean": -1.98, "tensor": [[-1.29, -0.59, -0.75], [-0.82, -2.17, -1.56], [-0.79, -1.31, -2.48]]}, {"site": "O4", "mean": -1.44, "tensor": [[-1.18, -0.49, -0.27], [-0.43, -2.08, -0.32], [-0.34, -0.4, -1.06]]}], "infrared_active_frequencies_cm-1": [24, 79, 100, 100, 112, 116, 131, 135, 144, 146, 160, 169, 191, 195, 202, 247, 273, 285, 294, 315, 334, 338, 417, 435, 439, 441, 448, 453, 576, 589, 595, 613, 628, 629, 652, 654, 670, 952, 956, 960, 1023, 1045, 1091, 1178, 1193, 1263, 1268, 1298, 1302], "permittivity_that_each_adds": [0.08, 0.01, 0.0, 0.01, 0.0, 0.01, 0.18, 0.26, 0.0, 0.0, 0.12, 0.02, 0.19, 0.0, 0.22, 0.02, 0.06, 0.56, 1.47, 0.14, 0.29, 0.22, 0.03, 0.0, 0.0, 0.0, 0.0, 0.0, 0.0, 0.0, 0.02, 0.0, 0.0, 0.0, 0.03, 0.0, 0.0, 0.0, 0.38, 0.19, 0.04, 0.01, 0.0, 0.0, 0.05, 0.03, 0.0, 0.06, 0.01], "other_optical_frequencies_cm-1": [-26, 121, 133, 171, 225, 247, 309, 327, 444, 452, 591, 625, 675, 1039, 1192, 1203, 1378], "highest_polar_longitudinal_frequency_cm-1": 1341}, "ground_state": {"method": "r²SCAN", "program": "dft", "energy_above_hull_meV_per_atom": 0, "magnetic_order": "none"}, "notes_on_the_results": {"notes": ["Of the 4.75 that the ions add to the mean permittivity, 1.47 comes from the vibration at 294 cm⁻¹ (kinetic energy 61% O and 32% Zr) and 0.56 from that at 285 cm⁻¹ (66% O and 31% Zr).", "The lowest optical vibration's kinetic energy is 99% O, and the highest one's 58% O and 42% S.", "The lowest frequency is too near zero to tell whether the crystal would distort, since for such a vibration a real one under 32 cm⁻¹ can't be told from an imaginary one.", "By site, the lowest vibration's kinetic energy is 35% O4, 31% O1, 18% O2 and 15% O3."]}, "run_times": {"this_property": ["r²SCAN DFPT Γ-point phonons, permittivity and Born charges with their ground state (34 atoms, 25 k-points, further k-points of its own for the field's response): 1.9 min on 16 vCPUs (AMD EPYC)."]}}